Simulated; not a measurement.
{"formula": "Y4GeTe4", "space_group": "C2/m", "property": "point defect", "of": {"defect": "Mg on Y's site", "site": ["Y", "4i", 0.4102, 0, 0.0944]}, "method": {"name": "r²SCAN+rVV10 supercell at one k-point, searched from several starting structures in PBEsol, corrected for its size, and set against HSE06's band edges", "program": "VASP 6.6.1, with our DFT code for the band edges and the permittivity, and pydefect 0.10.1 for the correction", "known_error": "Twenty-four acceptors' levels were 0.26 eV from measured ones on average, and mostly too deep; formation energies were 0.5 eV off for Schottky and Frenkel pairs, nearly all in halides, and a like calculation of neutral oxygen vacancies was 0.8 eV off; those tests had no host whose gap r²SCAN closes."}, "caution": "Some of these results are doubtful; see the notes after them.", "structure": {"cell": {"a": 14.326, "b": 4.29, "c": 10.53, "beta": 120.02}, "sites": [["Y", "4i", 0.1922, 0, 0.2917], ["Y", "4i", 0.4102, 0, 0.0944], ["Ge", "2a", 0, 0, 0], ["Te", "4i", 0.1945, 0, 0.7979], ["Te", "4i", 0.3987, 0, 0.5952]], "relaxed_in": "r²SCAN+rVV10", "starting_structure": "a guess, made by putting other elements into another crystal's structure, and relaxing or resizing it with learned potentials"}, "values": {"host_band_gap_eV": 0.17, "stable_charges": [0, -1], "further_charges_may_be_stable": true, "transition_levels": [{"charges": "0/-1", "above_valence_band_eV": null, "below_conduction_band_eV": null}], "formation_energy_with_fermi_level_at_valence_band_top_eV": {"0": null, "-1": 1.14}, "formation_energy_with_fermi_level_in_mid_gap_eV": 1.05, "growth_for_these_energies": {"favours_the_defect": "most", "chemical_potentials_from_elements_at_0_K_eV": {"Mg": -0.67, "Y": -2.17}, "in_equilibrium_with": ["elemental Ge", "solid MgTe from the Materials Project"]}}, "ground_state": {"method": "r²SCAN+rVV10", "program": "our DFT code", "energy_above_hull_meV_per_atom": 0, "magnetic_order": "none"}, "notes_on_the_results": {"notes": ["Charges from +1 to −1 were calculated, in a supercell of 54 atoms whose images lie 11.3 Å apart. There, at one mean-value k-point, away from Γ, VASP relaxed nine defect structures with PBEsol, and then, with r²SCAN+rVV10, the best at each charge that the defect held. A relaxation stops, often at its first step in the second functional, once it is predicted to gain under 4 meV more in the first or 8 meV in the second, and that gain is counted. One that runs out of steps may have up to 50 meV left. The size correction (after Kumagai and Oba) uses a static permittivity of 17 to 24 by axis, from our DFT code's perturbation theory with r²SCAN. That functional gives this crystal next to no gap, so the permittivity is a rough one, from a coarse k-mesh that avoids the points of high symmetry. Of two sites it is on the one that is lowest at a charge of −1, by 0.02 eV in PBEsol. Its other charges were started only there, and on another site its levels may differ.", "Aligned by the mean electrostatic potential, HSE06's valence-band top lies 0.13 eV below r²SCAN+rVV10's, and its conduction-band bottom 0.05 eV above r²SCAN+rVV10's, whose gap is 0.00 eV with the supercell's settings. Since its bands meet or nearly do, r²SCAN+rVV10's edges needn't be the same states as HSE06's, so whatever rests on them is rough. Spin–orbit coupling is left out, and may narrow that gap by up to a few tenths of an eV. Unless it is said below, a deep level stays put while those edges move, so its depth changes by that edge's shift.", "The level (0/−1) isn't settled: at a charge of 0, not every starting structure settled in the search for a distortion that traps its hole. It isn't known whether the defect can turn positive.", "At a charge of −1, it has 2 Ge at 2.78 Å and 4 Te at 3.01 to 3.36 Å, where Y had 2 Ge at 2.92 Å and 4 Te at 3.04 to 3.14 Å, and lies 0.3 Å off the site.", "These further numbers aren't settled. With a calculated band mass of 0.26 free-electron masses, a hydrogen-like model would bind the hole at a charge of 0 by under 0.01 eV.", "These numbers aren't settled, and are only for information. With the Fermi level at the valence-band top, the formation energy came out at 1.13 eV or less at a charge of 0. A bound isn't a run's energy, but that of the next charge with a weakly bound carrier added.", "With so narrow a gap in r²SCAN the bands are far from parabolic, so the band mass is rough, and so is a shallow level's depth. Only the nearest neighbours are listed, so longer bonds may be left out.", "The remaining notes are on the crystal's structure and ground state.", "The ground state's bands, in r²SCAN+rVV10, touch or overlap only slightly, and that functional can close a real gap."]}, "run_times": {"this_property": ["Our DFT code, r²SCAN single point (9 atoms, 36 k-points): 16 s on 4 vCPUs (Intel Xeon).", "Our DFT code, r²SCAN single point (9 atoms, 300 k-points): 16 s on 16 vCPUs (Intel Xeon).", "Our DFT code, r²SCAN single point with band energies, 2 runs (9 atoms, 180 k-points): 9 s (bands at 27 k-points) and 21 s (bands at 233 k-points) on 16 vCPUs.", "Our DFT code, r²SCAN single point with band energies (9 atoms, 81 k-points, bands at 4 k-points): 22 s on 4 vCPUs (Intel Xeon).", "Our DFT code, HSE06 single point with band energies, 2 runs (9 atoms, 81 k-points, bands at 5 k-points): 3.5 to 4.8 min each on 16 vCPUs.", "Our DFT code, r²SCAN DFPT permittivity and Born charges with their ground state (9 atoms, 30 k-points): 2.5 min on 16 vCPUs (Intel Xeon).", "Our DFT code, r²SCAN DFPT Γ-point phonons with their ground state (9 atoms, 30 k-points): 4.7 min on 16 vCPUs (AMD EPYC).", "pydefect, finite-size charge corrections, 8 runs: 2 to 4 s each on 4 vCPUs, summing to 21 s.", "Its runs, timed or not, include those on the perfect crystal, and any on an element, but not those behind its hull of competing phases."]}}